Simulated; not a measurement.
{"series": "A film of a tetragonal (P4mm) perovskite-type crystal (001), 17 cation planes thick, ending in BO₂, at −3% strain, between SrO-ended SrRuO₃(001) electrodes", "what_changes": "the film", "about": "These values are gathered from the members' own records, and the series may have further members that aren't given here. A pair of members is compared in the methods that have both. The methods disagree on it if two put it in opposite orders, each by more than any stated margin, and it's otherwise too close to tell if one is within that margin. Signs are counted likewise. A percentage is null where the mean size is within the margin. Agreement between methods doesn't show that they're right.", "quantities": [{"quantity": "the electron barrier at the top electrode, with the polarisation pointing towards it, with HSE06's band edges, in eV", "methods_and_checks": ["Each is a shorted, periodic stack at 0 K, relaxed in r²SCAN+rVV10 in VASP from one domain, with interfaces that the learned potential PET-MAD proposed. The other methods are single points on that structure. The electrodes are strained onto the film, by amounts and in cells that can differ between members. An alloy is one ordered arrangement. A stack with an electrode of pure Fe, Co or Ni has collinear spin, and any other has no spin, even if it's magnetic. A barrier is the distance from the Fermi level to the film's band edge, extrapolated to its outermost cations along the straight line of the electrostatic potential at its middle's atoms, whose slope is the field. In a polar (001) fluorite that line is fitted with a tail from each face, which falls to 31% a plane, so its field is the one that the middle would have without the faces' distortions. The values with HSE06's edges are r²SCAN+rVV10's, moved by HSE06's shift of the edge in the film's bulk, so for one bulk their changes are r²SCAN+rVV10's own. These ideal interfaces miss our marks against measured ones, which are rough, oxidised and full of defects. Our 52 barriers with HSE06's edges are a mean of 0.6 eV (28%) off, counting three that we couldn't calculate as wholly wrong, and their changes between electrodes 0.47 eV (94%), with 71% of signs right. In GaN the Fermi level always came out too near the valence band, by up to 1.2 eV. In our own tests, HSE06 in the whole stack differed from its edges alone by a mean of 0.15 eV, and by up to 0.7 (25%). An electrode twice as thick moved two stacks' barriers by up to 0.07 eV (3%), and Quantum ESPRESSO matched VASP's PBEsol barriers to a mean of 0.01 eV (under 1%). Faces of nearly the same energy can have very different barriers, and the search can miss a lower one. Between HfO₂, Hf₀.₅Zr₀.₅O₂ and ZrO₂ on one electrode, beyond the usual shift between those films, 30% of the barriers differed by over 0.25 eV (14% of their mean), and the worst by 2.5 eV, which can reverse the change on switching. So such a difference may come from the face that was found, and not from the film or electrode."], "members": [{"member": "BaTiO₃", "note": "Its cell has 15 Å², with an electrode strained by up to 2%. It has doubts on the k-mesh, spin and carriers that may spill into the film in r²SCAN+rVV10.", "HSE06's edges on r²SCAN+rVV10's line-up": 0.39}, {"member": "PbTiO₃", "note": "Its cell has 14 Å², with an electrode strained by up to 4%. It has doubts on the k-mesh. "}]}, {"quantity": "the electron barrier at the top electrode, with the polarisation pointing towards it, in eV", "methods_and_checks": ["Each is a shorted, periodic stack at 0 K, relaxed in r²SCAN+rVV10 in VASP from one domain, with interfaces that the learned potential PET-MAD proposed. The other methods are single points on that structure. The electrodes are strained onto the film, by amounts and in cells that can differ between members. An alloy is one ordered arrangement. A stack with an electrode of pure Fe, Co or Ni has collinear spin, and any other has no spin, even if it's magnetic. A barrier is the distance from the Fermi level to the film's band edge, extrapolated to its outermost cations along the straight line of the electrostatic potential at its middle's atoms, whose slope is the field. In a polar (001) fluorite that line is fitted with a tail from each face, which falls to 31% a plane, so its field is the one that the middle would have without the faces' distortions. These ideal interfaces miss our marks against measured ones, which are rough, oxidised and full of defects. Our 52 barriers with HSE06's edges are a mean of 0.6 eV (28%) off, counting three that we couldn't calculate as wholly wrong, and their changes between electrodes 0.47 eV (94%), with 71% of signs right. In GaN the Fermi level always came out too near the valence band, by up to 1.2 eV. In our own tests, HSE06 in the whole stack differed from its edges alone by a mean of 0.15 eV, and by up to 0.7 (25%). An electrode twice as thick moved two stacks' barriers by up to 0.07 eV (3%), and Quantum ESPRESSO matched VASP's PBEsol barriers to a mean of 0.01 eV (under 1%). Faces of nearly the same energy can have very different barriers, and the search can miss a lower one. Between HfO₂, Hf₀.₅Zr₀.₅O₂ and ZrO₂ on one electrode, beyond the usual shift between those films, 30% of the barriers differed by over 0.25 eV (14% of their mean), and the worst by 2.5 eV, which can reverse the change on switching. So such a difference may come from the face that was found, and not from the film or electrode."], "members": [{"member": "BaTiO₃", "note": "Its cell has 15 Å², with an electrode strained by up to 2%. It has doubts on the k-mesh, spin and carriers that may spill into the film in r²SCAN+rVV10.", "r²SCAN+rVV10": -0.02, "PBEsol": -0.2, "LDA": -0.24, "RPBE": -0.16, "TASK": 0.06}, {"member": "PbTiO₃", "note": "Its cell has 14 Å², with an electrode strained by up to 4%. It has doubts on the k-mesh. ", "r²SCAN+rVV10": -0.55, "PBEsol": -0.53, "LDA": -0.53, "RPBE": -0.53, "TASK": -0.56}], "agreement": {"margin": 0.05, "all methods": {"on_each_member's_sign": {"agree": 1, "disagree": 1}, "on_each_pair's_order": {"agree": 1, "disagree": 0}}, "PBEsol against r²SCAN+rVV10": {"on_each_member's_sign": {"agree": 1, "disagree": 0, "too_close_to_tell": 1}, "on_each_pair's_order": {"agree": 1, "disagree": 0}, "mean_difference": -0.08, "mean_absolute_difference_as_percent_of_the_mean_size": 35.1, "mean_absolute_difference_in_changes_between_members_as_percent_of_their_mean_size": 37.7}, "LDA against r²SCAN+rVV10": {"on_each_member's_sign": {"agree": 1, "disagree": 0, "too_close_to_tell": 1}, "on_each_pair's_order": {"agree": 1, "disagree": 0}, "mean_difference": -0.1, "mean_absolute_difference_as_percent_of_the_mean_size": 42.1, "mean_absolute_difference_in_changes_between_members_as_percent_of_their_mean_size": 45.3}, "RPBE against r²SCAN+rVV10": {"on_each_member's_sign": {"agree": 1, "disagree": 0, "too_close_to_tell": 1}, "on_each_pair's_order": {"agree": 1, "disagree": 0}, "mean_difference": -0.06, "mean_absolute_difference_as_percent_of_the_mean_size": 28.1, "mean_absolute_difference_in_changes_between_members_as_percent_of_their_mean_size": 30.2}, "TASK against r²SCAN+rVV10": {"on_each_member's_sign": {"agree": 1, "disagree": 0, "too_close_to_tell": 1}, "on_each_pair's_order": {"agree": 1, "disagree": 0}, "mean_difference": 0.035, "mean_absolute_difference_as_percent_of_the_mean_size": 15.8, "mean_absolute_difference_in_changes_between_members_as_percent_of_their_mean_size": 17.0}}}, {"quantity": "the electron barrier at the top electrode, with the polarisation pointing away from it, with HSE06's band edges, in eV", "methods_and_checks": ["Each is a shorted, periodic stack at 0 K, relaxed in r²SCAN+rVV10 in VASP from one domain, with interfaces that the learned potential PET-MAD proposed. The other methods are single points on that structure. The electrodes are strained onto the film, by amounts and in cells that can differ between members. An alloy is one ordered arrangement. A stack with an electrode of pure Fe, Co or Ni has collinear spin, and any other has no spin, even if it's magnetic. A barrier is the distance from the Fermi level to the film's band edge, extrapolated to its outermost cations along the straight line of the electrostatic potential at its middle's atoms, whose slope is the field. In a polar (001) fluorite that line is fitted with a tail from each face, which falls to 31% a plane, so its field is the one that the middle would have without the faces' distortions. The values with HSE06's edges are r²SCAN+rVV10's, moved by HSE06's shift of the edge in the film's bulk, so for one bulk their changes are r²SCAN+rVV10's own. These ideal interfaces miss our marks against measured ones, which are rough, oxidised and full of defects. Our 52 barriers with HSE06's edges are a mean of 0.6 eV (28%) off, counting three that we couldn't calculate as wholly wrong, and their changes between electrodes 0.47 eV (94%), with 71% of signs right. In GaN the Fermi level always came out too near the valence band, by up to 1.2 eV. In our own tests, HSE06 in the whole stack differed from its edges alone by a mean of 0.15 eV, and by up to 0.7 (25%). An electrode twice as thick moved two stacks' barriers by up to 0.07 eV (3%), and Quantum ESPRESSO matched VASP's PBEsol barriers to a mean of 0.01 eV (under 1%). Faces of nearly the same energy can have very different barriers, and the search can miss a lower one. Between HfO₂, Hf₀.₅Zr₀.₅O₂ and ZrO₂ on one electrode, beyond the usual shift between those films, 30% of the barriers differed by over 0.25 eV (14% of their mean), and the worst by 2.5 eV, which can reverse the change on switching. So such a difference may come from the face that was found, and not from the film or electrode."], "members": [{"member": "BaTiO₃", "note": "Its cell has 15 Å², with an electrode strained by up to 2%. It has doubts on the k-mesh, spin and carriers that may spill into the film in r²SCAN+rVV10.", "HSE06's edges on r²SCAN+rVV10's line-up": 1.85}, {"member": "PbTiO₃", "note": "Its cell has 14 Å², with an electrode strained by up to 4%. It has doubts on the k-mesh. "}]}, {"quantity": "the electron barrier at the top electrode, with the polarisation pointing away from it, in eV", "methods_and_checks": ["Each is a shorted, periodic stack at 0 K, relaxed in r²SCAN+rVV10 in VASP from one domain, with interfaces that the learned potential PET-MAD proposed. The other methods are single points on that structure. The electrodes are strained onto the film, by amounts and in cells that can differ between members. An alloy is one ordered arrangement. A stack with an electrode of pure Fe, Co or Ni has collinear spin, and any other has no spin, even if it's magnetic. A barrier is the distance from the Fermi level to the film's band edge, extrapolated to its outermost cations along the straight line of the electrostatic potential at its middle's atoms, whose slope is the field. In a polar (001) fluorite that line is fitted with a tail from each face, which falls to 31% a plane, so its field is the one that the middle would have without the faces' distortions. These ideal interfaces miss our marks against measured ones, which are rough, oxidised and full of defects. Our 52 barriers with HSE06's edges are a mean of 0.6 eV (28%) off, counting three that we couldn't calculate as wholly wrong, and their changes between electrodes 0.47 eV (94%), with 71% of signs right. In GaN the Fermi level always came out too near the valence band, by up to 1.2 eV. In our own tests, HSE06 in the whole stack differed from its edges alone by a mean of 0.15 eV, and by up to 0.7 (25%). An electrode twice as thick moved two stacks' barriers by up to 0.07 eV (3%), and Quantum ESPRESSO matched VASP's PBEsol barriers to a mean of 0.01 eV (under 1%). Faces of nearly the same energy can have very different barriers, and the search can miss a lower one. Between HfO₂, Hf₀.₅Zr₀.₅O₂ and ZrO₂ on one electrode, beyond the usual shift between those films, 30% of the barriers differed by over 0.25 eV (14% of their mean), and the worst by 2.5 eV, which can reverse the change on switching. So such a difference may come from the face that was found, and not from the film or electrode."], "members": [{"member": "BaTiO₃", "note": "Its cell has 15 Å², with an electrode strained by up to 2%. It has doubts on the k-mesh, spin and carriers that may spill into the film in r²SCAN+rVV10.", "r²SCAN+rVV10": 1.45, "PBEsol": 1.09, "LDA": 1.04, "RPBE": 1.17, "TASK": 1.67}, {"member": "PbTiO₃", "note": "Its cell has 14 Å², with an electrode strained by up to 4%. It has doubts on the k-mesh. ", "r²SCAN+rVV10": 2.22, "PBEsol": 1.77, "LDA": 1.72, "RPBE": 1.86, "TASK": 2.55}], "agreement": {"margin": 0.05, "all methods": {"on_each_member's_sign": {"agree": 2, "disagree": 0}, "on_each_pair's_order": {"agree": 1, "disagree": 0}}, "PBEsol against r²SCAN+rVV10": {"on_each_member's_sign": {"agree": 2, "disagree": 0}, "on_each_pair's_order": {"agree": 1, "disagree": 0}, "mean_difference": -0.405, "mean_absolute_difference_as_percent_of_the_mean_size": 22.1, "mean_absolute_difference_in_changes_between_members_as_percent_of_their_mean_size": 11.7}, "LDA against r²SCAN+rVV10": {"on_each_member's_sign": {"agree": 2, "disagree": 0}, "on_each_pair's_order": {"agree": 1, "disagree": 0}, "mean_difference": -0.455, "mean_absolute_difference_as_percent_of_the_mean_size": 24.8, "mean_absolute_difference_in_changes_between_members_as_percent_of_their_mean_size": 11.7}, "RPBE against r²SCAN+rVV10": {"on_each_member's_sign": {"agree": 2, "disagree": 0}, "on_each_pair's_order": {"agree": 1, "disagree": 0}, "mean_difference": -0.32, "mean_absolute_difference_as_percent_of_the_mean_size": 17.4, "mean_absolute_difference_in_changes_between_members_as_percent_of_their_mean_size": 10.4}, "TASK against r²SCAN+rVV10": {"on_each_member's_sign": {"agree": 2, "disagree": 0}, "on_each_pair's_order": {"agree": 1, "disagree": 0}, "mean_difference": 0.275, "mean_absolute_difference_as_percent_of_the_mean_size": 15.0, "mean_absolute_difference_in_changes_between_members_as_percent_of_their_mean_size": 14.3}}}, {"quantity": "the upward polarisation in the film's middle, as a share of the bulk's at the same strain, after relaxing from the upward state", "methods_and_checks": ["Each is a shorted, periodic stack at 0 K, relaxed in r²SCAN+rVV10 in VASP from one domain, with interfaces that the learned potential PET-MAD proposed. The other methods are single points on that structure. The electrodes are strained onto the film, by amounts and in cells that can differ between members. An alloy is one ordered arrangement. A stack with an electrode of pure Fe, Co or Ni has collinear spin, and any other has no spin, even if it's magnetic. The barriers' changes on switching also miss our mark. Eight are a mean of 0.7 eV (130%) from measured ones, which is worse than guessing no change. SrRuO₃'s screening length on BaTiO₃ is 2.1 and 3.4 times two measured ones. An electrode twice as thick moved two stacks' changes by 0.05 eV (14 and 10%). Faces of nearly the same energy can have very different barriers, and the search can miss a lower one. Between HfO₂, Hf₀.₅Zr₀.₅O₂ and ZrO₂ on one electrode, beyond the usual shift between those films, 30% of the barriers differed by over 0.25 eV (14% of their mean), and the worst by 2.5 eV, which can reverse the change on switching. So such a difference may come from the face that was found, and not from the film or electrode."], "members": [{"member": "BaTiO₃", "note": "Its cell has 15 Å², with an electrode strained by up to 2%. It has doubts on the k-mesh, spin and carriers that may spill into the film in r²SCAN+rVV10.", "r²SCAN+rVV10": 0.81}, {"member": "PbTiO₃", "note": "Its cell has 14 Å², with an electrode strained by up to 4%. It has doubts on the k-mesh. ", "r²SCAN+rVV10": 0.78}]}, {"quantity": "the top electrode's electron barrier with the polarisation pointing away from it, less that with it pointing towards it, in eV", "methods_and_checks": ["Each is a shorted, periodic stack at 0 K, relaxed in r²SCAN+rVV10 in VASP from one domain, with interfaces that the learned potential PET-MAD proposed. The other methods are single points on that structure. The electrodes are strained onto the film, by amounts and in cells that can differ between members. An alloy is one ordered arrangement. A stack with an electrode of pure Fe, Co or Ni has collinear spin, and any other has no spin, even if it's magnetic. A barrier is the distance from the Fermi level to the film's band edge, extrapolated to its outermost cations along the straight line of the electrostatic potential at its middle's atoms, whose slope is the field. In a polar (001) fluorite that line is fitted with a tail from each face, which falls to 31% a plane, so its field is the one that the middle would have without the faces' distortions. A cubic electrode on a perovskite starts from one registry in both polarities, and otherwise each polarity has its own lowest interfaces. A change in their bonding can outweigh the imperfect screening, and reverse the sign. The barriers' changes on switching also miss our mark. Eight are a mean of 0.7 eV (130%) from measured ones, which is worse than guessing no change. SrRuO₃'s screening length on BaTiO₃ is 2.1 and 3.4 times two measured ones. An electrode twice as thick moved two stacks' changes by 0.05 eV (14 and 10%). Faces of nearly the same energy can have very different barriers, and the search can miss a lower one. Between HfO₂, Hf₀.₅Zr₀.₅O₂ and ZrO₂ on one electrode, beyond the usual shift between those films, 30% of the barriers differed by over 0.25 eV (14% of their mean), and the worst by 2.5 eV, which can reverse the change on switching. So such a difference may come from the face that was found, and not from the film or electrode."], "members": [{"member": "BaTiO₃", "note": "Its cell has 15 Å², with an electrode strained by up to 2%. It has doubts on the k-mesh, spin and carriers that may spill into the film in r²SCAN+rVV10.", "r²SCAN+rVV10": 1.47, "PBEsol": 1.3, "LDA": 1.27, "RPBE": 1.33, "TASK": 1.61}, {"member": "PbTiO₃", "note": "Its cell has 14 Å², with an electrode strained by up to 4%. It has doubts on the k-mesh. "}]}, {"quantity": "the top electrode's effective screening length, in Å", "methods_and_checks": ["Each is a shorted, periodic stack at 0 K, relaxed in r²SCAN+rVV10 in VASP from one domain, with interfaces that the learned potential PET-MAD proposed. The other methods are single points on that structure. The electrodes are strained onto the film, by amounts and in cells that can differ between members. An alloy is one ordered arrangement. A stack with an electrode of pure Fe, Co or Ni has collinear spin, and any other has no spin, even if it's magnetic. A barrier is the distance from the Fermi level to the film's band edge, extrapolated to its outermost cations along the straight line of the electrostatic potential at its middle's atoms, whose slope is the field. In a polar (001) fluorite that line is fitted with a tail from each face, which falls to 31% a plane, so its field is the one that the middle would have without the faces' distortions. The effective screening length is ε₀ times the barrier's change on switching, over the displacement field's. A cubic electrode on a perovskite starts from one registry in both polarities, and otherwise each polarity has its own lowest interfaces. A change in their bonding can outweigh the imperfect screening, and reverse the sign. The barriers' changes on switching also miss our mark. Eight are a mean of 0.7 eV (130%) from measured ones, which is worse than guessing no change. SrRuO₃'s screening length on BaTiO₃ is 2.1 and 3.4 times two measured ones. An electrode twice as thick moved two stacks' changes by 0.05 eV (14 and 10%). Faces of nearly the same energy can have very different barriers, and the search can miss a lower one. Between HfO₂, Hf₀.₅Zr₀.₅O₂ and ZrO₂ on one electrode, beyond the usual shift between those films, 30% of the barriers differed by over 0.25 eV (14% of their mean), and the worst by 2.5 eV, which can reverse the change on switching. So such a difference may come from the face that was found, and not from the film or electrode."], "members": [{"member": "BaTiO₃", "note": "Its cell has 15 Å², with an electrode strained by up to 2%. It has doubts on the k-mesh, spin and carriers that may spill into the film in r²SCAN+rVV10.", "r²SCAN+rVV10": 0.16}, {"member": "PbTiO₃", "note": "Its cell has 14 Å², with an electrode strained by up to 4%. It has doubts on the k-mesh. "}]}, {"quantity": "the field along the polarisation, in MV/cm", "methods_and_checks": ["Each is a shorted, periodic stack at 0 K, relaxed in r²SCAN+rVV10 in VASP from one domain, with interfaces that the learned potential PET-MAD proposed. The other methods are single points on that structure. The electrodes are strained onto the film, by amounts and in cells that can differ between members. An alloy is one ordered arrangement. A stack with an electrode of pure Fe, Co or Ni has collinear spin, and any other has no spin, even if it's magnetic. A barrier is the distance from the Fermi level to the film's band edge, extrapolated to its outermost cations along the straight line of the electrostatic potential at its middle's atoms, whose slope is the field. In a polar (001) fluorite that line is fitted with a tail from each face, which falls to 31% a plane, so its field is the one that the middle would have without the faces' distortions. A cubic electrode on a perovskite starts from one registry in both polarities, and otherwise each polarity has its own lowest interfaces. A change in their bonding can outweigh the imperfect screening, and reverse the sign. The barriers' changes on switching also miss our mark. Eight are a mean of 0.7 eV (130%) from measured ones, which is worse than guessing no change. SrRuO₃'s screening length on BaTiO₃ is 2.1 and 3.4 times two measured ones. An electrode twice as thick moved two stacks' changes by 0.05 eV (14 and 10%). Faces of nearly the same energy can have very different barriers, and the search can miss a lower one. Between HfO₂, Hf₀.₅Zr₀.₅O₂ and ZrO₂ on one electrode, beyond the usual shift between those films, 30% of the barriers differed by over 0.25 eV (14% of their mean), and the worst by 2.5 eV, which can reverse the change on switching. So such a difference may come from the face that was found, and not from the film or electrode."], "members": [{"member": "BaTiO₃", "note": "Its cell has 15 Å², with an electrode strained by up to 2%. It has doubts on the k-mesh, spin and carriers that may spill into the film in r²SCAN+rVV10.", "r²SCAN+rVV10": -4.35, "PBEsol": -3.84, "LDA": -3.78, "RPBE": -3.94, "TASK": -4.77}, {"member": "PbTiO₃", "note": "Its cell has 14 Å², with an electrode strained by up to 4%. It has doubts on the k-mesh. "}]}]}